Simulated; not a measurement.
{"material": "amorphous Hf₆₁Ti₃₉ oxide", "family": "amorphous high-κ oxides", "design": {"base": "Hf", "second": "Ti", "second_percent": 39, "third": null, "third_percent": 0, "fourth": null, "fourth_percent": 0, "nitrogen": 0}, "nominal_atomic_percent": {"Hf": 20.33, "O": 66.67, "Ti": 13.0}, "method": "One cell of this glass, which learned potentials quenched from the melt and DFT then relaxed. One cell's values scatter about the glass's. Springs kept the hot anions from pairing. So fast a quench leaves more disorder than a real glass has, and the composition may really crystallise or unmix. VASP then calculated the cells in r²SCAN+rVV10 at one k-point, without spin. A cell counts as relaxed if no force is over 0.15 eV/Å. A learned potential proposes how the ions follow a strain or a field, and directions in which it slides are pinned. That can leave one cell's modulus a fifth too high. The moduli are Voigt's averages, an upper bound. Neighbours are counted within 1.32 times the cation's usual distance to its three nearest anions, and their means are over the cations. The mean bond length averages each kind of bond's median. The formation energy is from the elements' crystals and molecules, whose runs had their own cutoff and k-meshes, with no correction. The electrons' responses are plain r²SCAN's. The spectrum is of independent electrons on a finer mesh, with the empty bands raised by HSE06's shift. Tauc's line is fitted where α is 30,000 to 200,000 per cm, and no gap is given where it ends well below the cells' lowest transitions. The index is at 633 nm, from ε∞ in a finite field, with that spectrum's dispersion.", "check_against_measurements": {"summary": "Against measurements on dense films and bulk glasses of oxides and oxynitrides, this method's mean error, and its root-mean-square error in a change, were: density 1% low and 5% (45 cases); Young's modulus 18% low and 21% (29 cases); index 1% high and 3% (34 cases); dielectric constant κ 3% low and 37% (76 cases); Tauc gap 13% low and 23% (31 cases, and 1 with no value). Over amorphous materials of all sorts, they were 1% high and 2% for 50 bond lengths, and 1% high and 13% for 53 coordination numbers. No formation energy or thermal conductivity was compared.", "properties": {"density": {"bar": "met", "least_change_taken_as_resolved": "12%"}, "Young's modulus": {"bar": "missed, with an error in a change of 21% (23% among films), against a bar of 11% and 64% for predicting no change", "least_change_taken_as_resolved": "26%"}, "refractive index": {"bar": "missed, with an error in a change of 4.1% among films, against a bar of 3.5% and 19% for predicting no change", "least_change_taken_as_resolved": "7%"}, "dielectric constant κ": {"bar": "missed, with an error in a change of 37% (45% among films), against a bar of 15% and 90% for predicting no change", "least_change_taken_as_resolved": "57%"}, "Tauc gap": {"bar": "missed, with an error in a change of 23%, against a bar of 9% and 39% for predicting no change", "least_change_taken_as_resolved": "26%"}, "mean bond length": {"bar": "missed, with an error in a change of 2.7% among films, against a bar of 2% and 22% for predicting no change", "least_change_taken_as_resolved": "4%"}, "mean coordination number": {"bar": "missed, with an error in a change of 13% (15% among films), against a bar of 10% and 69% for predicting no change", "least_change_taken_as_resolved": "17%"}}}, "atoms_in_the_cell": {"Hf": 21, "O": 68, "Ti": 13}, "density_g_per_cm3": 7.574, "youngs_modulus_gpa": 161.493, "mean_coordination": 6.176, "mean_bond_length_angstrom": 2.048, "formation_energy_ev_per_atom": -3.573, "static_dielectric_constant": 23.855, "refractive_index": 2.22, "tauc_gap_ev": 4.419, "bulk_modulus_gpa": 137.965, "shear_modulus_gpa": 61.879, "electronic_dielectric_constant": 4.728, "hse06_gap_between_levels_at_gamma_ev": 4.373, "failures": [], "structure_from_the_learned_potential": {"cubic_cell_side_angstrom": 10.633, "positions_angstrom": {"Hf": [[7.779, 1.282, 1.958], [2.438, 8.602, 10.291], [9.666, 6.938, 1.913], [5.041, 9.747, 4.642], [9.646, 9.77, 0.224], [6.133, 5.223, 5.33], [9.999, 6.79, 5.387], [2.797, 5.049, 4.37], [3.925, 2.515, 6.471], [1.621, 8.757, 2.952], [8.523, 9.486, 3.822], [8.78, 1.36, 8.813], [1.383, 0.717, 8.409], [5.122, 9.605, 1.393], [5.633, 3.88, 8.876], [3.176, 1.903, 0.289], [0.495, 3.923, 6.496], [5.327, 4.036, 1.808], [8.175, 5.775, 7.874], [0.84, 2.243, 2.992], [7.548, 8.804, 7.052]], "O": [[6.532, 5.307, 3.231], [1.486, 4.169, 2.964], [3.712, 2.764, 2.118], [6.741, 10.261, 2.543], [5.722, 5.928, 0.934], [9.274, 10.374, 2.074], [4.604, 3.648, 4.714], [4.766, 5.883, 9.159], [7.681, 3.686, 4.694], [2.731, 9.527, 4.695], [4.283, 6.12, 5.437], [3.213, 8.811, 1.547], [2.494, 7.18, 4.026], [4.618, 3.49, 10.603], [9.207, 8.878, 5.664], [7.302, 3.378, 1.291], [4.907, 1.821, 8.272], [2.668, 1.015, 6.818], [1.013, 5.602, 5.354], [2.065, 2.411, 9.323], [1.589, 1.464, 1.373], [9.411, 5.603, 3.712], [6.998, 7.466, 8.512], [3.71, 5.33, 2.42], [7.957, 7.696, 2.909], [9.42, 4.982, 6.416], [2.957, 0.044, 9.604], [8.038, 0.546, 0.013], [0.988, 8.053, 6.092], [2.829, 7.034, 7.58], [3.931, 4.112, 7.766], [0.417, 0.023, 6.657], [4.458, 8.694, 6.224], [0.68, 0.017, 3.68], [6.061, 2.246, 2.874], [8.225, 1.634, 6.865], [6.895, 9.448, 5.204], [0.886, 9.194, 0.938], [2.359, 3.658, 5.856], [1.547, 4.129, 0.333], [8.296, 0.874, 4.122], [2.499, 6.537, 10.313], [10.498, 0.526, 9.675], [9.478, 7.336, 7.487], [6.606, 4.491, 7.128], [9.212, 7.859, 0.245], [10.331, 8.136, 3.541], [5.198, 8.184, 3.179], [1.059, 6.749, 1.898], [4.576, 8.697, 9.908], [10.538, 2.474, 5.121], [6.48, 8.195, 0.815], [1.111, 9.094, 8.727], [8.909, 9.839, 8.211], [9.69, 2.766, 10.445], [7.398, 2.814, 9.258], [5.05, 0.657, 0.212], [2.46, 1.742, 4.258], [4.936, 1.058, 5.297], [6.258, 10.081, 8.078], [9.389, 2.708, 2.692], [7.411, 6.71, 5.958], [10.58, 2.466, 7.985], [1.307, 4.77, 8.221], [9.577, 4.896, 9.189], [8.898, 5.21, 1.3], [4.265, 0.126, 2.924], [7.106, 5.264, 9.614]], "Ti": [[1.654, 0.32, 5.197], [8.366, 4.065, 10.451], [10.555, 8.937, 7.322], [2.161, 5.423, 1.4], [2.96, 5.655, 8.597], [0.472, 3.637, 9.531], [5.886, 7.083, 9.959], [6.313, 7.056, 2.35], [8.663, 2.196, 5.268], [4.941, 0.097, 9.017], [8.404, 4.288, 2.988], [3.01, 7.704, 5.811], [4.433, 1.831, 3.582]]}}, "structure_relaxed_by_dft": {"cubic_cell_side_angstrom": 10.617, "positions_angstrom": {"Hf": [[7.762, 1.28, 1.944], [2.445, 8.597, 10.264], [9.656, 6.926, 1.912], [5.028, 9.737, 4.639], [9.636, 9.757, 0.216], [6.12, 5.219, 5.322], [9.994, 6.784, 5.367], [2.782, 5.026, 4.366], [3.903, 2.504, 6.458], [1.63, 8.725, 2.938], [8.523, 9.479, 3.809], [8.764, 1.35, 8.795], [1.387, 0.701, 8.388], [5.102, 9.603, 1.377], [5.621, 3.868, 8.858], [3.151, 1.949, 0.28], [0.477, 3.92, 6.491], [5.329, 4.024, 1.813], [8.16, 5.766, 7.855], [0.823, 2.225, 3.008], [7.536, 8.791, 7.034]], "O": [[6.52, 5.298, 3.227], [1.479, 4.149, 2.958], [3.705, 2.775, 2.13], [6.733, 10.243, 2.517], [5.714, 5.91, 0.942], [9.266, 10.369, 2.066], [4.585, 3.646, 4.712], [4.752, 5.878, 9.148], [7.66, 3.679, 4.684], [2.736, 9.5, 4.668], [4.268, 6.103, 5.44], [3.21, 8.805, 1.546], [2.492, 7.158, 4.023], [4.624, 3.499, 10.594], [9.201, 8.879, 5.657], [7.301, 3.384, 1.302], [4.895, 1.838, 8.264], [2.68, 0.971, 6.804], [1.02, 5.596, 5.35], [2.072, 2.412, 9.256], [1.584, 1.472, 1.377], [9.397, 5.607, 3.703], [6.985, 7.448, 8.482], [3.71, 5.337, 2.425], [7.942, 7.692, 2.896], [9.397, 4.99, 6.395], [2.933, 0.068, 9.636], [8.029, 0.55, 0.002], [0.992, 8.048, 6.081], [2.82, 7.022, 7.582], [3.914, 4.114, 7.75], [0.404, 0.022, 6.646], [4.447, 8.688, 6.235], [0.666, 0.012, 3.678], [6.05, 2.227, 2.866], [8.186, 1.613, 6.856], [6.889, 9.442, 5.191], [0.879, 9.15, 0.932], [2.336, 3.631, 5.856], [1.655, 4.067, 0.308], [8.272, 0.876, 4.099], [2.493, 6.534, 10.309], [10.486, 0.538, 9.661], [9.446, 7.334, 7.453], [6.598, 4.491, 7.123], [9.177, 7.847, 0.256], [10.322, 8.121, 3.539], [5.185, 8.182, 3.184], [1.065, 6.724, 1.896], [4.562, 8.716, 9.893], [10.495, 2.48, 5.115], [6.449, 8.178, 0.809], [1.126, 9.091, 8.704], [8.904, 9.821, 8.21], [9.703, 2.773, 10.452], [7.403, 2.825, 9.243], [5.045, 0.692, 0.212], [2.445, 1.72, 4.261], [4.928, 1.06, 5.291], [6.263, 10.081, 8.09], [9.376, 2.707, 2.686], [7.375, 6.716, 5.937], [10.558, 2.458, 7.971], [1.293, 4.772, 8.211], [9.564, 4.878, 9.162], [8.905, 5.198, 1.292], [4.265, 0.123, 2.928], [7.092, 5.269, 9.612]], "Ti": [[1.646, 0.284, 5.194], [8.37, 4.06, 10.431], [10.53, 8.918, 7.31], [2.181, 5.407, 1.393], [2.949, 5.634, 8.597], [0.496, 3.613, 9.518], [5.91, 7.032, 9.952], [6.298, 7.055, 2.351], [8.626, 2.186, 5.259], [4.926, 0.104, 9.01], [8.394, 4.277, 2.984], [3.011, 7.675, 5.812], [4.419, 1.829, 3.573]]}}, "run_times": ["melt and quench on the learned potential PET-MAD-S 1.6, 4 runs (99 to 102 atoms): 3,367 to 4,550 s each on 4 vCPUs (Intel Xeon).", "r²SCAN+rVV10 relaxation in VASP, 6 runs (99 to 102 atoms): 346 to 3,663 s each on 16 vCPUs (AMD EPYC, Intel Xeon).", "r²SCAN response to a field in VASP, 4 runs (99 to 102 atoms): 944 to 1,798 s each on 16 vCPUs (AMD EPYC, Intel Xeon).", "r²SCAN+rVV10 force constants in VASP, 4 runs (99 to 102 atoms): 706 to 1,982 s each on 16 vCPUs (AMD EPYC, Intel Xeon).", "r²SCAN+rVV10 elastic constants in VASP, 5 runs (99 to 102 atoms): 1,072 to 2,929 s each on 16 vCPUs (AMD EPYC, Intel Xeon).", "HSE06 levels in VASP, 4 runs (99 to 102 atoms): 196 to 317 s each on 16 vCPUs (AMD EPYC, Intel Xeon).", "r²SCAN optical spectrum in VASP, 4 runs (99 to 102 atoms): 543 to 970 s each on 16 vCPUs (AMD EPYC, Intel Xeon).", "melt and quench on the learned potential PET-MAD-S 1.6 (with VASP's single points, to correct its pressure), 2 runs (99 atoms): 9,377 to 10,310 s each on 4 vCPUs (AMD EPYC).", "r²SCAN+rVV10 elastic constants in VASP, with no result: 1,361 s on 16 vCPUs (AMD EPYC)."]}